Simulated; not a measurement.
{"formula": "C6H8CoO4", "space_group": "C2/c", "property": "infrared spectrum", "method": {"name": "r²SCAN+rVV10, from the harmonic vibrations at Γ and the Born charges, with those charges from Berry phases, and with the electronic permittivity in HSE06", "program": "dft", "known_error": "In our tests of r²SCAN on 200 measured infrared and Raman lines of 41 crystals, half of the frequencies were within 1.6% and nine in ten within 7%, soft ones worst, but no intensity was compared with a measurement; none of those tests was on a magnet."}, "notes": ["In our tests HSE06's electronic permittivity was 5% below the measured one in MnO, and 7 to 25% below PBEsol+U's in four oxides.", "By symmetry, the optical modes are 28Ag + 29Bg, seen in Raman spectra alone; and 27Au + 27Bu, seen in infrared spectra alone.", "Only a few kinds of bond are examined in naming a mode's motion, so it may also stretch others.", "The lines are at their harmonic, transverse frequencies. Stability away from Γ wasn't calculated. Intensities are areas, averaged over directions and for a mole of the formula as it's written. A relative one has the largest as 100, and is null where symmetry forbids the line. Brackets give the direction of the field that is absorbed. Only the main shares of the kinetic energy are given.", "Harmonic stretches of bonds to H lie several per cent above the real ones.", "The remaining notes are on the crystal's structure and ground state.", "Without a U, the gap in r²SCAN+rVV10 of a compound with moments on an open d shell can be several times too narrow.", "r²SCAN+rVV10 can choose the wrong magnetic order, or give one to a crystal that really has none."], "caution": "The crystal's structure or ground state is in some doubt; see the notes after the results.", "structure": {"cell": {"a": 13.325, "b": 11.47, "c": 4.673, "beta": 109.17}, "sites": [["Co", "4e", 0, 0.0685, 0.25], ["H", "8f", 0.0775, 0.3452, 0.1387], ["H", "8f", 0.1156, 0.395, 0.8295], ["H", "8f", 0.1992, 0.4202, 0.2073], ["H", "8f", 0.2287, 0.2047, 0.2817], ["C", "8f", 0.1258, 0.1562, 0.8491], ["C", "8f", 0.1447, 0.3578, 0.0572], ["C", "8f", 0.2018, 0.2422, 0.0545], ["O", "8f", 0.099, 0.0672, 0.9729], ["O", "8f", 0.0936, 0.1755, 0.5695]], "relaxed_in": "r²SCAN+rVV10", "starting_structure": "a measured one from the Crystallography Open Database"}, "values": {"infrared_active_lines": 54, "strongest_line_cm-1": 1541, "its_intensity_km_per_mol": 1570, "total_intensity_km_per_mol": 4576, "highest_polar_longitudinal_frequency_cm-1": 3107, "lines": [{"frequency_cm-1": 73, "symmetry": "Bg", "relative_intensity": null, "raman_active": true, "kinetic_energy": "C 57%, O 23%, H 18%", "motion": "turns C₆H₈O₄ groups"}, {"frequency_cm-1": 91, "symmetry": "Bg", "relative_intensity": null, "raman_active": true, "kinetic_energy": "C 42%, O 31%", "motion": "turns C₆H₈O₄ groups"}, {"frequency_cm-1": 91, "symmetry": "Bu (⊥ b)", "relative_intensity": 0, "raman_active": false, "kinetic_energy": "C 62%, H 15%"}, {"frequency_cm-1": 92, "symmetry": "Ag", "relative_intensity": null, "raman_active": true, "kinetic_energy": "C 69%, H 26%", "motion": "turns C₆H₈O₄ groups"}, {"frequency_cm-1": 100, "symmetry": "Au (∥ b)", "relative_intensity": 0, "raman_active": false, "kinetic_energy": "C 67%", "motion": "shifts C₆H₈O₄ groups"}, {"frequency_cm-1": 120, "symmetry": "Au (∥ b)", "relative_intensity": 0, "raman_active": false, "kinetic_energy": "C 71%, H 17%", "motion": "shifts C₆H₈O₄ groups"}, {"frequency_cm-1": 128, "symmetry": "Bu (⊥ b)", "relative_intensity": 15, "raman_active": false, "kinetic_energy": "O 49%, Co 38%"}, {"frequency_cm-1": 146, "symmetry": "Ag", "relative_intensity": null, "raman_active": true, "kinetic_energy": "O 50%, C 38%", "motion": "turns C₆H₈O₄ groups"}, {"frequency_cm-1": 147, "symmetry": "Bu (⊥ b)", "relative_intensity": 0, "raman_active": false, "kinetic_energy": "C 49%, Co 21%, H 17%", "motion": "bends C₆H₈O₄ groups"}, {"frequency_cm-1": 158, "symmetry": "Bg", "relative_intensity": null, "raman_active": true, "kinetic_energy": "Co 63%, O 22%"}, {"frequency_cm-1": 184, "symmetry": "Ag", "relative_intensity": null, "raman_active": true, "kinetic_energy": "Co 69%, O 25%"}, {"frequency_cm-1": 187, "symmetry": "Bg", "relative_intensity": null, "raman_active": true, "kinetic_energy": "Co 78%"}, {"frequency_cm-1": 198, "symmetry": "Au (∥ b)", "relative_intensity": 0, "raman_active": false, "kinetic_energy": "O 76%, C 17%", "motion": "bends C₆H₈O₄ groups"}, {"frequency_cm-1": 198, "symmetry": "Ag", "relative_intensity": null, "raman_active": true, "kinetic_energy": "O 41%, C 25%, Co 23%", "motion": "turns C₆H₈O₄ groups"}, {"frequency_cm-1": 200, "symmetry": "Bu (⊥ b)", "relative_intensity": 3, "raman_active": false, "kinetic_energy": "O 44%, C 39%", "motion": "bends C₆H₈O₄ groups"}, {"frequency_cm-1": 205, "symmetry": "Bg", "relative_intensity": null, "raman_active": true, "kinetic_energy": "O 51%, C 25%"}, {"frequency_cm-1": 209, "symmetry": "Au (∥ b)", "relative_intensity": 1, "raman_active": false, "kinetic_energy": "O 53%, C 26%", "motion": "bends C₆H₈O₄ groups"}, {"frequency_cm-1": 213, "symmetry": "Ag", "relative_intensity": null, "raman_active": true, "kinetic_energy": "O 69%, C 17%", "motion": "bends C₆H₈O₄ groups"}, {"frequency_cm-1": 232, "symmetry": "Bu (⊥ b)", "relative_intensity": 0, "raman_active": false, "kinetic_energy": "O 65%, C 20%", "motion": "bends C₆H₈O₄ groups"}, {"frequency_cm-1": 242, "symmetry": "Au (∥ b)", "relative_intensity": 0, "raman_active": false, "kinetic_energy": "H 91%", "motion": "bends C₆H₈O₄ groups"}, {"frequency_cm-1": 250, "symmetry": "Ag", "relative_intensity": null, "raman_active": true, "kinetic_energy": "H 87%", "motion": "bends C₆H₈O₄ groups"}, {"frequency_cm-1": 252, "symmetry": "Au (∥ b)", "relative_intensity": 0, "raman_active": false, "kinetic_energy": "C 43%, Co 25%, H 19%"}, {"frequency_cm-1": 252, "symmetry": "Bg", "relative_intensity": null, "raman_active": true, "kinetic_energy": "O 53%, C 26%", "motion": "bends C₆H₈O₄ groups"}, {"frequency_cm-1": 258, "symmetry": "Bu (⊥ b)", "relative_intensity": 0, "raman_active": false, "kinetic_energy": "H 91%", "motion": "bends C₆H₈O₄ groups"}, {"frequency_cm-1": 263, "symmetry": "Bg", "relative_intensity": null, "raman_active": true, "kinetic_energy": "H 89%", "motion": "bends C₆H₈O₄ groups"}, {"frequency_cm-1": 285, "symmetry": "Bg", "relative_intensity": null, "raman_active": true, "kinetic_energy": "O 81%", "motion": "stretches Co–O"}, {"frequency_cm-1": 285, "symmetry": "Au (∥ b)", "relative_intensity": 0, "raman_active": false, "kinetic_energy": "O 60%, C 27%", "motion": "bends C₆H₈O₄ groups"}, {"frequency_cm-1": 299, "symmetry": "Bu (⊥ b)", "relative_intensity": 0, "raman_active": false, "kinetic_energy": "C 46%, O 28%, H 24%", "motion": "bends C₆H₈O₄ groups"}, {"frequency_cm-1": 306, "symmetry": "Ag", "relative_intensity": null, "raman_active": true, "kinetic_energy": "O 67%, C 23%", "motion": "bends C₆H₈O₄ groups"}, {"frequency_cm-1": 323, "symmetry": "Bu (⊥ b)", "relative_intensity": 6, "raman_active": false, "kinetic_energy": "O 45%, Co 37%", "motion": "stretches Co–O"}, {"frequency_cm-1": 349, "symmetry": "Au (∥ b)", "relative_intensity": 4, "raman_active": false, "kinetic_energy": "C 34%, O 30%, Co 22%", "motion": "bends C₆H₈O₄ groups"}, {"frequency_cm-1": 360, "symmetry": "Au (∥ b)", "relative_intensity": 0, "raman_active": false, "kinetic_energy": "O 64%, C 25%", "motion": "bends C₆H₈O₄ groups"}, {"frequency_cm-1": 364, "symmetry": "Bu (⊥ b)", "relative_intensity": 3, "raman_active": false, "kinetic_energy": "O 37%, C 32%, Co 20%", "motion": "bends C₆H₈O₄ groups"}, {"frequency_cm-1": 388, "symmetry": "Bg", "relative_intensity": null, "raman_active": true, "kinetic_energy": "O 52%, C 34%", "motion": "bends C₆H₈O₄ groups"}, {"frequency_cm-1": 419, "symmetry": "Ag", "relative_intensity": null, "raman_active": true, "kinetic_energy": "O 57%, C 33%", "motion": "bends C₆H₈O₄ groups"}, {"frequency_cm-1": 437, "symmetry": "Ag", "relative_intensity": null, "raman_active": true, "kinetic_energy": "C 42%, O 38%, H 16%", "motion": "bends C₆H₈O₄ groups"}, {"frequency_cm-1": 442, "symmetry": "Bg", "relative_intensity": null, "raman_active": true, "kinetic_energy": "C 42%, O 35%, H 16%", "motion": "bends C₆H₈O₄ groups"}, {"frequency_cm-1": 515, "symmetry": "Bg", "relative_intensity": null, "raman_active": true, "kinetic_energy": "O 56%, C 33%", "motion": "bends C₆H₈O₄ groups"}, {"frequency_cm-1": 532, "symmetry": "Ag", "relative_intensity": null, "raman_active": true, "kinetic_energy": "O 60%, C 32%", "motion": "bends C₆H₈O₄ groups"}, {"frequency_cm-1": 589, "symmetry": "Bu (⊥ b)", "relative_intensity": 2, "raman_active": false, "kinetic_energy": "O 49%, C 35%, H 15%", "motion": "bends C₆H₈O₄ groups"}, {"frequency_cm-1": 602, "symmetry": "Au (∥ b)", "relative_intensity": 0, "raman_active": false, "kinetic_energy": "O 54%, C 32%", "motion": "bends C₆H₈O₄ groups"}, {"frequency_cm-1": 660, "symmetry": "Bu (⊥ b)", "relative_intensity": 6, "raman_active": false, "kinetic_energy": "O 55%, C 37%", "motion": "bends C₆H₈O₄ groups"}, {"frequency_cm-1": 671, "symmetry": "Au (∥ b)", "relative_intensity": 2, "raman_active": false, "kinetic_energy": "O 55%, C 37%", "motion": "bends C₆H₈O₄ groups"}, {"frequency_cm-1": 736, "symmetry": "Ag", "relative_intensity": null, "raman_active": true, "kinetic_energy": "O 39%, C 39%, H 22%", "motion": "bends C₆H₈O₄ groups"}, {"frequency_cm-1": 747, "symmetry": "Bg", "relative_intensity": null, "raman_active": true, "kinetic_energy": "C 39%, O 39%, H 22%", "motion": "bends C₆H₈O₄ groups"}, {"frequency_cm-1": 772, "symmetry": "Bg", "relative_intensity": null, "raman_active": true, "kinetic_energy": "C 73%, O 23%", "motion": "bends C₆H₈O₄ groups"}, {"frequency_cm-1": 784, "symmetry": "Bu (⊥ b)", "relative_intensity": 1, "raman_active": false, "kinetic_energy": "C 75%, O 16%", "motion": "bends C₆H₈O₄ groups"}, {"frequency_cm-1": 787, "symmetry": "Ag", "relative_intensity": null, "raman_active": true, "kinetic_energy": "C 70%, O 24%", "motion": "bends C₆H₈O₄ groups"}, {"frequency_cm-1": 790, "symmetry": "Au (∥ b)", "relative_intensity": 0, "raman_active": false, "kinetic_energy": "C 77%, O 15%", "motion": "bends C₆H₈O₄ groups"}, {"frequency_cm-1": 849, "symmetry": "Ag", "relative_intensity": null, "raman_active": true, "kinetic_energy": "C 50%, H 37%"}, {"frequency_cm-1": 850, "symmetry": "Bg", "relative_intensity": null, "raman_active": true, "kinetic_energy": "C 49%, H 37%"}, {"frequency_cm-1": 892, "symmetry": "Bu (⊥ b)", "relative_intensity": 3, "raman_active": false, "kinetic_energy": "O 39%, C 35%, H 25%"}, {"frequency_cm-1": 901, "symmetry": "Au (∥ b)", "relative_intensity": 0, "raman_active": false, "kinetic_energy": "O 40%, C 35%, H 25%"}, {"frequency_cm-1": 938, "symmetry": "Ag", "relative_intensity": null, "raman_active": true, "kinetic_energy": "H 40%, C 37%, O 24%"}, {"frequency_cm-1": 938, "symmetry": "Bg", "relative_intensity": null, "raman_active": true, "kinetic_energy": "H 39%, C 36%, O 25%"}, {"frequency_cm-1": 978, "symmetry": "Bu (⊥ b)", "relative_intensity": 2, "raman_active": false, "kinetic_energy": "H 75%, C 20%", "motion": "bends C₆H₈O₄ groups"}, {"frequency_cm-1": 982, "symmetry": "Au (∥ b)", "relative_intensity": 0, "raman_active": false, "kinetic_energy": "H 75%, C 20%", "motion": "bends C₆H₈O₄ groups"}, {"frequency_cm-1": 1036, "symmetry": "Au (∥ b)", "relative_intensity": 0, "raman_active": false, "kinetic_energy": "C 72%, H 23%", "motion": "stretches C–C antisymmetrically"}, {"frequency_cm-1": 1036, "symmetry": "Bu (⊥ b)", "relative_intensity": 0, "raman_active": false, "kinetic_energy": "C 72%, H 23%", "motion": "stretches C–C antisymmetrically"}, {"frequency_cm-1": 1093, "symmetry": "Bg", "relative_intensity": null, "raman_active": true, "kinetic_energy": "C 61%, H 30%", "motion": "stretches C–C antisymmetrically"}, {"frequency_cm-1": 1094, "symmetry": "Ag", "relative_intensity": null, "raman_active": true, "kinetic_energy": "C 54%, H 35%"}, {"frequency_cm-1": 1095, "symmetry": "Bu (⊥ b)", "relative_intensity": 4, "raman_active": false, "kinetic_energy": "H 53%, C 41%", "motion": "bends C₆H₈O₄ groups"}, {"frequency_cm-1": 1102, "symmetry": "Au (∥ b)", "relative_intensity": 2, "raman_active": false, "kinetic_energy": "H 55%, C 39%", "motion": "bends C₆H₈O₄ groups"}, {"frequency_cm-1": 1103, "symmetry": "Ag", "relative_intensity": null, "raman_active": true, "kinetic_energy": "C 59%, H 39%", "motion": "bends C₆H₈O₄ groups"}, {"frequency_cm-1": 1106, "symmetry": "Bg", "relative_intensity": null, "raman_active": true, "kinetic_energy": "C 52%, H 45%", "motion": "bends C₆H₈O₄ groups"}, {"frequency_cm-1": 1183, "symmetry": "Bg", "relative_intensity": null, "raman_active": true, "kinetic_energy": "C 55%, H 44%", "motion": "bends C₆H₈O₄ groups"}, {"frequency_cm-1": 1183, "symmetry": "Ag", "relative_intensity": null, "raman_active": true, "kinetic_energy": "C 55%, H 44%", "motion": "bends C₆H₈O₄ groups"}, {"frequency_cm-1": 1241, "symmetry": "Au (∥ b)", "relative_intensity": 7, "raman_active": false, "kinetic_energy": "H 67%, C 24%", "motion": "bends C₆H₈O₄ groups"}, {"frequency_cm-1": 1241, "symmetry": "Bu (⊥ b)", "relative_intensity": 7, "raman_active": false, "kinetic_energy": "H 68%, C 23%", "motion": "bends C₆H₈O₄ groups"}, {"frequency_cm-1": 1308, "symmetry": "Au (∥ b)", "relative_intensity": 5, "raman_active": false, "kinetic_energy": "H 72%, C 25%", "motion": "bends C₆H₈O₄ groups"}, {"frequency_cm-1": 1309, "symmetry": "Bu (⊥ b)", "relative_intensity": 4, "raman_active": false, "kinetic_energy": "H 73%, C 24%", "motion": "bends C₆H₈O₄ groups"}, {"frequency_cm-1": 1316, "symmetry": "Bg", "relative_intensity": null, "raman_active": true, "kinetic_energy": "H 50%, C 35%", "motion": "bends C₆H₈O₄ groups"}, {"frequency_cm-1": 1322, "symmetry": "Ag", "relative_intensity": null, "raman_active": true, "kinetic_energy": "H 56%, C 33%", "motion": "bends C₆H₈O₄ groups"}, {"frequency_cm-1": 1340, "symmetry": "Bg", "relative_intensity": null, "raman_active": true, "kinetic_energy": "H 75%, C 25%", "motion": "bends C₆H₈O₄ groups"}, {"frequency_cm-1": 1344, "symmetry": "Ag", "relative_intensity": null, "raman_active": true, "kinetic_energy": "H 75%, C 25%", "motion": "bends C₆H₈O₄ groups"}, {"frequency_cm-1": 1376, "symmetry": "Au (∥ b)", "relative_intensity": 9, "raman_active": false, "kinetic_energy": "H 55%, C 35%", "motion": "bends C₆H₈O₄ groups"}, {"frequency_cm-1": 1379, "symmetry": "Bu (⊥ b)", "relative_intensity": 10, "raman_active": false, "kinetic_energy": "H 64%, C 29%", "motion": "bends C₆H₈O₄ groups"}, {"frequency_cm-1": 1379, "symmetry": "Bg", "relative_intensity": null, "raman_active": true, "kinetic_energy": "H 73%, C 24%", "motion": "bends C₆H₈O₄ groups"}, {"frequency_cm-1": 1383, "symmetry": "Ag", "relative_intensity": null, "raman_active": true, "kinetic_energy": "H 74%, C 23%", "motion": "bends C₆H₈O₄ groups"}, {"frequency_cm-1": 1410, "symmetry": "Au (∥ b)", "relative_intensity": 37, "raman_active": false, "kinetic_energy": "C 48%, H 39%"}, {"frequency_cm-1": 1410, "symmetry": "Bu (⊥ b)", "relative_intensity": 16, "raman_active": false, "kinetic_energy": "C 51%, H 31%, O 18%"}, {"frequency_cm-1": 1423, "symmetry": "Bg", "relative_intensity": null, "raman_active": true, "kinetic_energy": "C 52%, H 30%, O 18%"}, {"frequency_cm-1": 1440, "symmetry": "Ag", "relative_intensity": null, "raman_active": true, "kinetic_energy": "C 53%, H 25%, O 22%", "motion": "stretches C–O"}, {"frequency_cm-1": 1471, "symmetry": "Bu (⊥ b)", "relative_intensity": 3, "raman_active": false, "kinetic_energy": "H 93%", "motion": "bends C₆H₈O₄ groups"}, {"frequency_cm-1": 1473, "symmetry": "Bg", "relative_intensity": null, "raman_active": true, "kinetic_energy": "H 90%", "motion": "bends C₆H₈O₄ groups"}, {"frequency_cm-1": 1477, "symmetry": "Ag", "relative_intensity": null, "raman_active": true, "kinetic_energy": "H 95%", "motion": "bends C₆H₈O₄ groups"}, {"frequency_cm-1": 1480, "symmetry": "Au (∥ b)", "relative_intensity": 3, "raman_active": false, "kinetic_energy": "H 94%", "motion": "bends C₆H₈O₄ groups"}, {"frequency_cm-1": 1492, "symmetry": "Bu (⊥ b)", "relative_intensity": 11, "raman_active": false, "kinetic_energy": "H 92%", "motion": "bends C₆H₈O₄ groups"}, {"frequency_cm-1": 1494, "symmetry": "Au (∥ b)", "relative_intensity": 0, "raman_active": false, "kinetic_energy": "H 96%", "motion": "bends C₆H₈O₄ groups"}, {"frequency_cm-1": 1495, "symmetry": "Bg", "relative_intensity": null, "raman_active": true, "kinetic_energy": "H 93%", "motion": "bends C₆H₈O₄ groups"}, {"frequency_cm-1": 1499, "symmetry": "Ag", "relative_intensity": null, "raman_active": true, "kinetic_energy": "H 86%", "motion": "bends C₆H₈O₄ groups"}, {"frequency_cm-1": 1541, "symmetry": "Bu (⊥ b)", "relative_intensity": 100, "raman_active": false, "kinetic_energy": "C 67%, O 27%", "motion": "stretches C–O antisymmetrically"}, {"frequency_cm-1": 1543, "symmetry": "Au (∥ b)", "relative_intensity": 8, "raman_active": false, "kinetic_energy": "C 68%, O 28%", "motion": "stretches C–O antisymmetrically"}, {"frequency_cm-1": 1547, "symmetry": "Ag", "relative_intensity": null, "raman_active": true, "kinetic_energy": "C 68%, O 26%", "motion": "stretches C–O antisymmetrically"}, {"frequency_cm-1": 1561, "symmetry": "Bg", "relative_intensity": null, "raman_active": true, "kinetic_energy": "C 68%, O 26%", "motion": "stretches C–O antisymmetrically"}, {"frequency_cm-1": 3013, "symmetry": "Bg", "relative_intensity": null, "raman_active": true, "kinetic_energy": "H 97%", "motion": "stretches C–H symmetrically"}, {"frequency_cm-1": 3013, "symmetry": "Bu (⊥ b)", "relative_intensity": 0, "raman_active": false, "kinetic_energy": "H 97%", "motion": "stretches C–H symmetrically"}, {"frequency_cm-1": 3013, "symmetry": "Au (∥ b)", "relative_intensity": 3, "raman_active": false, "kinetic_energy": "H 97%", "motion": "stretches C–H symmetrically"}, {"frequency_cm-1": 3013, "symmetry": "Ag", "relative_intensity": null, "raman_active": true, "kinetic_energy": "H 97%", "motion": "stretches C–H symmetrically"}, {"frequency_cm-1": 3070, "symmetry": "Ag", "relative_intensity": null, "raman_active": true, "kinetic_energy": "H 92%", "motion": "stretches C–H"}, {"frequency_cm-1": 3070, "symmetry": "Bg", "relative_intensity": null, "raman_active": true, "kinetic_energy": "H 92%", "motion": "stretches C–H"}, {"frequency_cm-1": 3080, "symmetry": "Bu (⊥ b)", "relative_intensity": 1, "raman_active": false, "kinetic_energy": "H 91%", "motion": "stretches C–H antisymmetrically"}, {"frequency_cm-1": 3083, "symmetry": "Au (∥ b)", "relative_intensity": 0, "raman_active": false, "kinetic_energy": "H 92%", "motion": "stretches C–H"}, {"frequency_cm-1": 3089, "symmetry": "Ag", "relative_intensity": null, "raman_active": true, "kinetic_energy": "H 91%", "motion": "stretches C–H antisymmetrically"}, {"frequency_cm-1": 3091, "symmetry": "Bg", "relative_intensity": null, "raman_active": true, "kinetic_energy": "H 91%", "motion": "stretches C–H antisymmetrically"}, {"frequency_cm-1": 3093, "symmetry": "Bu (⊥ b)", "relative_intensity": 3, "raman_active": false, "kinetic_energy": "H 91%", "motion": "stretches C–H antisymmetrically"}, {"frequency_cm-1": 3095, "symmetry": "Au (∥ b)", "relative_intensity": 0, "raman_active": false, "kinetic_energy": "H 91%", "motion": "stretches C–H antisymmetrically"}, {"frequency_cm-1": 3103, "symmetry": "Ag", "relative_intensity": null, "raman_active": true, "kinetic_energy": "H 91%", "motion": "stretches C–H antisymmetrically"}, {"frequency_cm-1": 3103, "symmetry": "Bg", "relative_intensity": null, "raman_active": true, "kinetic_energy": "H 91%", "motion": "stretches C–H antisymmetrically"}, {"frequency_cm-1": 3105, "symmetry": "Bu (⊥ b)", "relative_intensity": 3, "raman_active": false, "kinetic_energy": "H 91%", "motion": "stretches C–H antisymmetrically"}, {"frequency_cm-1": 3106, "symmetry": "Au (∥ b)", "relative_intensity": 0, "raman_active": false, "kinetic_energy": "H 91%", "motion": "stretches C–H antisymmetrically"}]}, "ground_state": {"method": "r²SCAN+rVV10", "program": "dft", "energy_above_hull_meV_per_atom": 110, "magnetic_order": "ferromagnetic", "kind_of_order_is_decided_in_this_method": false}, "notes_on_the_results": {"notes": ["The Born charges, as means over directions and each element's atoms, are 2.25 for Co, 0.01 for H, 0.55 for C and −1.40 for O. A line's dipole needn't follow from the mean Born charges, since their principal values run from 1.72 to 3.14 for Co, from −0.38 to 2.81 for C and from −2.65 to −0.48 for O.", "The remaining notes are on the crystal's structure and ground state.", "The magnetic order is undecided, since the lowest states are too close to rank with confidence."]}, "run_times": {"this_property": ["r²SCAN+rVV10 finite-difference Γ-point phonons with their ground state (38 atoms, 81 k-points, spin-polarised): 41 min on 16 vCPUs (Intel Xeon).", "r²SCAN+rVV10 single point with Berry-phase polarisation, 58 runs (38 atoms, 200 k-points, spin-polarised): 43 s to 3.2 min each on 16 vCPUs, summing to 93 min.", "HSE06 single point (38 atoms, 24 k-points, spin-polarised): 33 s on 16 vCPUs (AMD EPYC).", "HSE06 DFPT permittivity and Born charges with their ground state (38 atoms, 24 k-points, further k-points of its own for the field's response, spin-polarised): 7.1 min on 32 vCPUs (Intel Xeon).", "Together these used 40 vCPU-hours."]}}